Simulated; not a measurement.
{"formula": "La5O2NS4", "space_group": "C2/m", "property": "point defect", "of": {"defect": "F on S's site", "site": ["S", "4i", 0.3424, 0, 0.7567]}, "method": {"name": "HSE06 supercell at one k-point, with the atoms held where r²SCAN left them after a search in PBEsol, and corrected for its size", "program": "VASP 6.6.1, with our DFT code for the band gap and the permittivities, and pydefect 0.10.1 for the correction", "known_error": "Twenty donors' levels were 0.13 eV from measured ones on average, but the eight deeper than 0.1 eV were 0.3 off and the worst 1.2."}, "notes": ["A DX centre isn't ruled out, since the search has missed that deep state of charge −1 in other such donors. Only the nearest neighbours are listed, so longer bonds may be left out.", "A shallow level's depth isn't the hybrid's own, since the model takes its mass and permittivity from the study in r²SCAN.", "The remaining notes are on the crystal's structure and ground state.", "The gap in r²SCAN is typically 20 to 30% too narrow, by our tests."], "caution": "Some of these results are doubtful; see the notes after them.", "values": {"host_band_gap_eV": 2.27, "stable_charges": [1, 0], "further_charges_may_be_stable": true, "transition_levels": [{"charges": "+1/0", "above_valence_band_eV": 2.23, "below_conduction_band_eV": 0.04, "kind": "shallow donor"}]}, "structure": {"cell": {"a": 15.784, "b": 4.097, "c": 16.79, "beta": 101.04}, "sites": [["La", "4i", 0.0165, 0, 0.1673], ["La", "4i", 0.0778, 0, 0.5933], ["La", "4i", 0.2667, 0, 0.2064], ["La", "4i", 0.3592, 0, 0.5859], ["La", "4i", 0.3756, 0, 0.9755], ["O", "4i", 0.1379, 0, 0.0964], ["O", "4i", 0.4966, 0, 0.0857], ["N", "4i", 0.0728, 0, 0.4504], ["S", "4i", 0.1785, 0, 0.9005], ["S", "4i", 0.2869, 0, 0.4058], ["S", "4i", 0.3424, 0, 0.7567], ["S", "4i", 0.453, 0, 0.2836]], "relaxed_in": "r²SCAN", "starting_structure": "a calculated one from the Materials Project"}, "ground_state": {"method": "r²SCAN", "program": "our DFT code", "energy_above_hull_meV_per_atom": 3, "magnetic_order": "none"}, "notes_on_the_results": {"notes": ["Charges from +1 to −1 were calculated, in a supercell of 72 atoms whose images lie 10.0 Å apart. There, at one mean-value k-point, away from Γ, VASP relaxed ten defect structures with PBEsol, and then, with r²SCAN, the best at each charge that the defect held. A relaxation stops, often at its first step in the second functional, once it is predicted to gain under 4 meV more in the first or 8 meV in the second, and that gain is counted. One that runs out of steps may have up to 50 meV left. The size correction (after Kumagai and Oba) uses a static permittivity of 19 to 21 by axis. Of three sites it is on the one that is lowest at a charge of +1, by 0.46 and 0.72 eV in PBEsol. Its other charges were started only there, and on another site its levels may differ. Of the four sites that S has, only three were calculated.", "VASP then ran HSE06 on two of the defect's structures and on the perfect cell, with the atoms held. Those are the states that were stable in r²SCAN or might become so, and the hybrid hasn't tested any other charge. The valence-band top is the perfect cell's highest level, moved by r²SCAN's step from its k-point to the true top, and the gap of 2.3 eV is HSE06's by our DFT code.", "As the Fermi level rises through the gap, the defect's charge goes from +1 to 0. (+1/0) is shallow: no deeper state of its electron was found, and a hydrogen-like model with a calculated band mass of 1.3 free-electron masses binds it by roughly 0.045 eV. No negative state was found to be stable in the gap.", "Counting from the valence-band top, the study from r²SCAN's energies, in the same gap, has (+1/0) shallow, about 0.045 eV from the conduction-band bottom by a hydrogen-like model.", "At a charge of +1, it has 3 La at 2.43 to 3.08 Å and 2 O at 3.08 Å, where S had 5 La at 2.82 to 3.11 Å, 3 O at 3.18 to 3.30 Å and 1 S at 3.42 Å, and lies 0.5 Å off the site.", "In HSE06 some of the charge is in a band at a charge of 0, so that state is left out.", "Much of the conduction-band bottom lies on La, whose 4f levels r²SCAN misplaces, so the defect's levels are less sure than usual.", "These further numbers aren't settled. A state at a charge of 0 isn't counted, since some of the charge is in a band. If it is counted, then by HSE06's own states, at +1 and 0, (+1/0) lies 0.04 eV below the conduction-band bottom. The energy of so spread an electron depends on the cell. At its one k-point, the perfect crystal's lowest empty level lies 0.15 eV above the conduction-band bottom, and the electron gains up to 0.08 eV by exchange with itself."]}, "run_times": {"this_property": ["Our DFT code, r²SCAN single point (24 atoms, 24 k-points): 19 s on 4 vCPUs (Intel Xeon).", "Our DFT code, HSE06 single point with band energies (24 atoms, 24 k-points, bands at 3 k-points): 4.4 min on 32 vCPUs (Intel Xeon).", "Our DFT code, r²SCAN single point with band energies (24 atoms, 40 k-points, bands at 4 k-points): 13 s on 16 vCPUs (Intel Xeon).", "Our DFT code, r²SCAN DFPT Γ-point phonons, permittivity and Born charges with their ground state (24 atoms, 40 k-points, 160-point k-mesh for the field's response in a reduced basis): 66 min on 16 vCPUs (AMD EPYC).", "pydefect, finite-size charge corrections, 11 runs: 1 to 2 s each on 4 vCPUs, summing to 16 s.", "Its runs, timed or not, include those on the perfect crystal, and the semilocal search for the defect's structures."]}}